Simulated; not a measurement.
{"formula": "TlMnZrF7", "space_group": "Cmcm", "property": "lattice thermal conductivity", "of": {"temperature_K": 300}, "method": {"name": "harmonic phonons by finite displacements in r²SCAN+U", "program": "Our DFT code for the forces and phonopy 4.13 for the interpolation, with our own scripts for the force constants and sums", "known_error": "In our tests of r²SCAN, 11 of 136 crystals with a measured structure had an imaginary mode, and in 7 crystals whose lowest mode was at 20i to 73i cm⁻¹, VASP's lay within 9 cm⁻¹ of it."}, "notes": ["Its magnetic state has less symmetry than its space group, as has any distortion that comes with it, which can split modes, and where it makes two kinds of one named point, the softer is listed.", "Wavevectors q are in the reciprocal axes of the conventional cell.", "The vibrations are calculated without spin–orbit coupling, which can shift them with such heavy atoms.", "The remaining notes are on the crystal's structure and ground state.", "A measured crystal that otherwise matches it is reported with a distortion to a lower symmetry, which the calculated one lacks.", "In our tests on five chlorides and bromides, the gap in r²SCAN with a U was up to 1.5 eV too narrow. We have tested no fluoride, whose gap may be several eV too narrow.", "With spin–orbit coupling a gap in r²SCAN+U is usually too narrow, so it needn't be nearer the real one than the gap without.", "r²SCAN+U can choose the wrong magnetic order, or give one to a crystal that really has none."], "caution": "Some of these results are doubtful; see the notes after them.", "values": {"conductivity_W_per_m_K": null}, "structure": {"cell": {"a": 6.679, "b": 10.962, "c": 8.299}, "sites": [["Tl", "4a", 0, 0, 0], ["Mn", "4c", 0, 0.3084, 0.25], ["Zr", "4c", 0, 0.6908, 0.25], ["F", "4c", 0, 0.5046, 0.25], ["F", "8f", 0, 0.2999, 0.506], ["F", "8g", 0.1828, 0.848, 0.25], ["F", "8g", 0.198, 0.1416, 0.25]], "relaxed_in": "r²SCAN+U (U = 1.7 eV on Mn)", "starting_structure": "a measured one from the Crystallography Open Database"}, "ground_state": {"method": "r²SCAN+U", "program": "our DFT code", "energy_above_hull_meV_per_atom": 0, "magnetic_order": "antiferromagnetic", "kind_of_order_is_decided_in_this_method": false}, "notes_on_the_results": {"notes": ["No conductivity was calculated, since the Boltzmann equation needs every phonon to be real.", "There are imaginary modes at 3 of the 8 wavevectors that were calculated. The lowest calculated mode is 21i cm⁻¹ at q = (1/2, 1/2, 0). It has 78% of its kinetic energy on F and 22% on Tl. F moves furthest. So the crystal would probably distort at 0 K, unless zero-point motion prevents it. Heat can make such a structure stable, which harmonic phonons can't show.", "The remaining notes are on the crystal's structure and ground state.", "The crystal's relaxation began in space group P2_1/m with 20 atoms in the primitive cell, and ended within 0.03 Å of the higher symmetry of space group Cmcm.", "The magnetic order is undecided, since the lowest states are too close to rank with confidence.", "The gap depends on the order: in r²SCAN+U and on the same k-points, another state, with a net moment of 5.0 μB per formula unit, has a gap that is 0.20 eV narrower.", "The ground state's band edges weren't searched for again with spin–orbit coupling, so its gap with that may be too wide."]}, "run_times": {"this_property": ["Our DFT code, r²SCAN+U single point, 286 runs (spin-polarised): from 21 s (40 atoms, 32 k-points) to 72 s (80 atoms, 16 k-points) on 16 vCPUs (AMD EPYC), summing to 3.7 h.", "Our DFT code, PBEsol+U single point (40 atoms, 24 k-points, spin-polarised): 14 s on 16 vCPUs (AMD EPYC).", "Our DFT code, PBEsol+U relaxation, 2 runs (40 atoms, spin-polarised): 29 s (72 k-points, 2 steps) and 39 s (24 k-points, 6 steps) on 16 vCPUs (AMD EPYC).", "Our DFT code, PBEsol+U single point with band energies, 3 runs (40 atoms, 72 k-points, spin-polarised): from 34 s (bands at 15 k-points) to 77 s (bands at 95 k-points) on 16 vCPUs (AMD EPYC), summing to 2.9 min.", "Our DFT code, PBEsol+U DFPT permittivity and Born charges with their ground state (40 atoms, 24 k-points, further k-points of its own for the field's response, spin-polarised): 1.7 min on 16 vCPUs (AMD EPYC).", "phonopy, phonon spectrum and thermal properties from given force constants (20 atoms): 24 s on 4 vCPUs (Intel Xeon).", "phonopy, phonon density of states from given force constants (20 atoms): 8 s on 4 vCPUs (Intel Xeon).", "Together these used 61 vCPU-hours."]}}